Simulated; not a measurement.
{"formula": "Ga2SbTe4Cl7", "space_group": "P2_1/c", "property": "orbital make-up of the electronic states", "method": {"name": "r²SCAN+rVV10, with Löwdin's projections of the states", "program": "our DFT code", "known_error": "In our tests on 61 crystals, our DFT code and VASP agreed within 0.05 eV on a centre and 1 point on a share nine times in ten, but another choice of orbitals often changes a share by 10 to 60% of itself, and typically moves a centre by 0.1 eV, or by 0.3 for an early metal's d and 0.7 for a metal's p."}, "notes": ["Our DFT code projects the states on free atoms' orbitals, made orthogonal by Löwdin's method, and our own script averages over energy, so counts and shares are approximate.", "A shell's centre is the mean energy of the middle 80% of its filled states, over all its element's atoms, and its marks are the means around their 10% and 90% points. Its count includes its share of the bonds, so a formally empty shell has one too.", "Energies are from the valence-band top, and states are counted down to −17 eV. A shell may have gaps between its marks, so its centre is a mean and needn't be a level. Weight in a distant band can pull a mark far out, and the centre too.", "The shares of the highest filled and the lowest empty state are means over any states that are degenerate with them. Those within 0.3 eV can differ, since a flatter band nearby can outweigh that state.", "The rest of the states lies in shells that aren't named, such as most elements' outer s, or in no orbital, as between the atoms.", "These states are calculated without spin–orbit coupling, which would split Sb 5p and Te 5p.", "The remaining notes are on the crystal's structure and ground state.", "The gap of a halide in r²SCAN+rVV10 is typically 25 to 35% too narrow, by our tests.", "With spin–orbit coupling a gap in r²SCAN+rVV10 is usually too narrow, so it needn't be nearer the real one than the gap without."], "caution": "The crystal's structure or ground state is in some doubt; see the notes after the results.", "values": {"filled_shells": {"Ga 4s": {"electrons_per_atom": 0.9, "centre_eV": -9.4, "lower_mark_eV": -16.4, "upper_mark_eV": -6.4}, "Ga 4p": {"electrons_per_atom": 1.5, "centre_eV": null, "lower_mark_eV": null, "upper_mark_eV": -3.5}, "Sb 5s": {"electrons_per_atom": 1.9, "centre_eV": -8.62, "lower_mark_eV": -12.0, "upper_mark_eV": -3.0}, "Sb 5p": {"electrons_per_atom": 2.8, "centre_eV": -3.1, "lower_mark_eV": null, "upper_mark_eV": -1.1}, "Te 5s": {"electrons_per_atom": 1.9, "centre_eV": -10.93, "lower_mark_eV": -13.1, "upper_mark_eV": -6.5}, "Te 5p": {"electrons_per_atom": 3.9, "centre_eV": -2.54, "lower_mark_eV": -6.2, "upper_mark_eV": -0.4}, "Cl 3p": {"electrons_per_atom": 5.4, "centre_eV": -3.15, "lower_mark_eV": -5.4, "upper_mark_eV": -2.0}}, "shares_within_0.3_eV_of_the_valence_band_top_percent": {"Te 5p": 85, "Sb 5p": 6, "Cl 3p": 4, "Sb 5s": 2, "Te 5s": 1, "the rest": 2}, "shares_within_0.3_eV_of_the_conduction_band_bottom_percent": {"Te 5p": 66, "Sb 5p": 19, "Te 5s": 5, "Cl 3p": 3, "Sb 5s": 1, "Ga 4p": 1, "Ga 4s": 1, "the rest": 6}, "shares_of_the_highest_filled_state_percent": {"Te 5p": 90, "Sb 5s": 3, "Cl 3p": 3, "Sb 5p": 1, "Te 5s": 1, "the rest": 2}, "shares_of_the_lowest_empty_state_percent": {"Te 5p": 45, "Sb 5p": 36, "Te 5s": 10, "Cl 3p": 2, "Ga 4s": 1, "Ga 4p": 1, "the rest": 5}}, "structure": {"cell": {"a": 7.184, "b": 18.943, "c": 14.099, "beta": 115.84}, "sites": [["Ga", "4e", 0.0699, 0.221, 0.2631], ["Ga", "4e", 0.2676, 0.6468, 0.9509], ["Sb", "4e", 0.1779, 0.0191, 0.9125], ["Te", "4e", 0.1015, 0.6034, 0.5064], ["Te", "4e", 0.4491, 0.016, 0.2603], ["Te", "4e", 0.4669, 0.6145, 0.6874], ["Te", "4e", 0.492, 0.0818, 0.0961], ["Cl", "4e", 0.0038, 0.083, 0.6313], ["Cl", "4e", 0.0096, 0.1123, 0.2868], ["Cl", "4e", 0.1926, 0.2176, 0.9062], ["Cl", "4e", 0.2351, 0.2365, 0.169], ["Cl", "4e", 0.2608, 0.7378, 0.838], ["Cl", "4e", 0.2953, 0.6998, 0.0915], ["Cl", "4e", 0.4527, 0.0924, 0.527]], "relaxed_in": "r²SCAN+rVV10", "starting_structure": "a measured one from the Crystallography Open Database"}, "ground_state": {"method": "r²SCAN+rVV10", "program": "our DFT code", "energy_above_hull_meV_per_atom": 0, "magnetic_order": "none"}, "notes_on_the_results": {"notes": ["Part of Ga 4p lies far down, among the s bands, which pull its lower mark down to −16.4 eV, and can pull its centre too, which comes out at −8.56 eV, so neither is given as a value.", "Part of Sb 5p lies far down, among the s bands, which pull its lower mark down to −8.3 eV, so that isn't given as a value.", "The remaining notes are on the crystal's structure and ground state.", "The ground state's band edges weren't searched for again with spin–orbit coupling, so its gap with that may be too wide."]}, "run_times": {"this_property": ["Our DFT code, r²SCAN+rVV10 single point with density of states (56 atoms, 36 k-points, 120-point k-mesh for the density of states): 14 min on 16 vCPUs (Intel Xeon)."]}}